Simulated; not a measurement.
{"formula": "BaCuN", "space_group": "P4_2/mmc", "property": "orbital make-up of the electronic states", "method": {"name": "r²SCAN, with Löwdin's projections of the states", "program": "our DFT code", "known_error": "In our tests on 61 crystals, our DFT code and VASP agreed within 0.05 eV on a centre and 1 point on a share nine times in ten, but another choice of orbitals often changes a share by 10 to 60% of itself, and typically moves a centre by 0.1 eV, or by 0.3 for an early metal's d and 0.7 for a metal's p."}, "notes": ["Our DFT code projects the states on free atoms' orbitals, made orthogonal by Löwdin's method, and our own script averages over energy, so counts and shares are approximate.", "A shell's centre is the mean energy of the middle 80% of its filled states, over all its element's atoms, and its marks are the means around their 10% and 90% points. Its count includes its share of the bonds, so a formally empty shell has one too.", "What a shell has below the lowest energy that is counted, as in the 2s bands of N, O and F, is left out, so its count can be short.", "Energies are from the Fermi level, and states are counted down to −12 eV, or −17 for Ba 5p. A shell may have gaps between its marks, so its centre is a mean and needn't be a level. Weight in a distant band can pull a mark far out, and the centre too.", "Densities of states are of both spins, and are converged to about 5%, except beside narrow peaks and in dips. Those at the Fermi level are averaged over about 0.1 eV, so beside a steep edge they take in its tail.", "The rest of the states lies in shells that aren't named, such as most elements' outer s, or in no orbital, as between the atoms. Most metals' empty p shells aren't projected on, so their neighbours' counts and shares take in part of that weight.", "The empty d shell of Ba is projected on for the shares, and not for the counts.", "The d shell of Ba is wide enough to take in part of the neighbours' states, so its weight at the Fermi level can be too high.", "These states are calculated without spin–orbit coupling, which would split Ba 5p."], "caution": "The crystal's structure or ground state is in some doubt; see the notes after the results.", "values": {"filled_shells": {"Ba 5p": {"electrons_per_atom": 6.0, "centre_eV": -12.98, "lower_mark_eV": -14.4, "upper_mark_eV": -11.8}, "Cu 3d": {"electrons_per_atom": 9.6, "centre_eV": -3.26, "lower_mark_eV": -4.2, "upper_mark_eV": -2.1}, "N 2p": {"electrons_per_atom": 4.6, "centre_eV": -2.66, "lower_mark_eV": -5.2, "upper_mark_eV": -0.6}}, "states_at_the_fermi_level_per_eV_per_atom": 0.15, "mean_states_per_eV_per_atom_in_ranges_from_the_fermi_level": {"−1.5 to 0 eV": 0.51, "−0.3 to 0 eV": 0.37, "0 to 0.3 eV": 0.094, "0 to 1.5 eV": 0.25}, "shares_at_the_fermi_level_percent": {"N 2p": 55, "Cu 3d": 21, "Ba 5d": 18, "the rest": 6}, "states_at_the_fermi_level_per_eV_per_atom_of_its_element": {"Ba 5d": 0.079, "Cu 3d": 0.095, "N 2p": 0.25}}, "structure": {"cell": {"a": 3.775, "c": 8.203}, "sites": [["Ba", "2e", 0, 0, 0.25], ["Cu", "2b", 0.5, 0.5, 0], ["N", "2c", 0, 0.5, 0]], "relaxed_in": "r²SCAN", "starting_structure": "a calculated one from the Alexandria database"}, "ground_state": {"method": "r²SCAN", "program": "our DFT code", "energy_above_hull_meV_per_atom": 99, "magnetic_order": "none"}, "notes_on_the_results": {"notes": ["Within 1.5 eV of the Fermi level the density of states, per eV and atom and averaged over about 0.1 eV, is highest (0.67) at −0.50 eV. Within 1.5 eV of the Fermi level it is lowest (0.086) at +0.30 eV.", "The remaining notes are on the crystal's structure and ground state.", "The crystal lies 99 meV per atom above another structure of this formula, a measured one (COD 1005050) in space group C2/c.", "The ground state's bands, in r²SCAN, touch or overlap only slightly, and that functional can close a real gap."]}, "run_times": {"this_property": ["Our DFT code, r²SCAN single point with density of states, 2 runs (6 atoms, 500 k-points, 2,312-point k-mesh for the density of states): 32 s each on 4 vCPUs (Intel Xeon).", "Of these, the runs added for the analysis of the shells (methods run: r²SCAN) used 2.1 vCPU-minutes.", "Of these, the runs added for the analysis of the Fermi level (methods run: r²SCAN) used 2.1 vCPU-minutes.", "A calculation may also rest on runs that weren't added for it."]}}